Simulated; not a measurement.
{"formula": "MnO2", "space_group": "P4_2/m", "property": "Bader charges", "method": {"name": "r²SCAN+U (U = 1.7 eV on Mn), with Bader's analysis of the density", "program": "our DFT code", "known_error": "In our tests on over 100 crystals, our DFT code's and VASP's mean charges of an element differed by 0.01 e in the median, and by about 0.3 e at most, in perchlorates, where our DFT code's match a calculation with all the electrons."}, "notes": ["Sites are numbered by element in the order of the structure's list, and are given only where an element's atoms differ by 0.05 e or more.", "A Bader charge is not an oxidation state: in a salt it's usually smaller, and in an alloy it also counts how the atoms share the space.", "Our own script averages the atoms' charges, and gives any maximum of the density on a bond between two like atoms of a non-metal or metalloid to those atoms.", "The remaining notes are on the crystal's structure and ground state.", "In our tests on oxides, the gap in r²SCAN with a U missed measured ones by 0.5 eV on average, and was about as often too wide as too narrow.", "r²SCAN+U can choose the wrong magnetic order, or give one to a crystal that really has none."], "caution": "The crystal's structure or ground state is in some doubt; see the notes after the results.", "structure": {"cell": {"a": 9.344, "c": 2.864}, "sites": [["Mn", "2c", 0, 0.5, 0], ["Mn", "4j", 0.2341, 0.0175, 0], ["O", "4j", 0.0842, 0.1525, 0], ["O", "4j", 0.1121, 0.6703, 0], ["O", "4j", 0.4049, 0.9051, 0]], "relaxed_in": "r²SCAN+U (U = 1.7 eV on Mn)", "starting_structure": "a calculated one from the Materials Project"}, "values": {"mean_charges_e": {"Mn": 2.02, "O": -1.01}, "charges_of_unlike_sites_e": {"O1": -1.06, "O2": -0.98, "O3": -0.98}, "mean_basin_volumes_Å3": {"Mn": 6.7, "O": 12.9}}, "ground_state": {"method": "r²SCAN+U", "program": "our DFT code", "energy_above_hull_meV_per_atom": 27, "magnetic_order": "antiferromagnetic"}, "notes_on_the_results": {"notes": ["The basins leave out 22% of the cell, where the density is under 0.001 electrons per bohr³.", "The remaining notes are on the crystal's structure and ground state.", "The crystal lies 27 meV per atom above another structure of this formula, a measured one (COD 1514234) in space group P4_2/mnm."]}, "run_times": {"this_property": ["Our DFT code, r²SCAN+U single point with Bader charges (18 atoms, 144 k-points, spin-polarised): 29 s on 16 vCPUs (AMD EPYC)."]}}